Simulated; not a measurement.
{"formula": "RbB3O5", "space_group": "P2_12_12_1", "property": "Raman spectrum", "method": {"name": "harmonic modes at Γ, from force constants, Born charges and Raman tensors by perturbation theory in r²SCAN, with Placzek's formula for a powder's areas at 532 nm and 300 K, off resonance", "program": "The DFT code, with our own scripts for the modes, their symmetries and their areas", "known_error": "In our tests on 40 insulators, half of 110 measured Raman lines were met within 1.4%, and nine in ten within 7%; the line of largest area was the one that is measured strongest in 8 of 10 crystals (whose spectra we took from memory), and no efficiency was set against a measured one."}, "notes": ["Strongest means of largest area. Widths aren't calculated, and a narrow line may stand taller.", "Only a few kinds of bond are examined in naming a mode's motion, so it may also stretch others.", "Polar modes are given at their transverse frequencies, with only the Raman area that is scattered within about 15 cm⁻¹ of those. Their longitudinal and oblique waves scatter at other frequencies, and are left out of the lines, the total and the shares.", "Stability away from Γ wasn't calculated.", "The remaining notes are on the crystal's structure and ground state.", "The gap in r²SCAN is typically 20 to 30% too narrow, by our tests."], "caution": "Some of these results are doubtful; see the notes after them.", "structure": {"cell": {"a": 6.226, "b": 8.461, "c": 8.735}, "sites": [["Rb", "4a", 0.134, 0.1566, 0.3964], ["B", "4a", 0.128, 0.21, 0.7974], ["B", "4a", 0.1315, 0.4996, 0.7563], ["B", "4a", 0.2149, 0.3805, 0.0087], ["O", "4a", 0.0909, 0.061, 0.7435], ["O", "4a", 0.1292, 0.3357, 0.6997], ["O", "4a", 0.1736, 0.2298, 0.9515], ["O", "4a", 0.2175, 0.5072, 0.9131], ["O", "4a", 0.2359, 0.3946, 0.1628]], "relaxed_in": "r²SCAN", "starting_structure": "a measured one from the Crystallography Open Database"}, "values": {"lines_allowed_by_symmetry": 105, "strongest_line_cm-1": 213, "strongest_line_percent_of_area": 13, "strongest_line_efficiency_1e-9_per_cm_per_sr": 8.7, "total_efficiency_1e-9_per_cm_per_sr": 65, "lines": [{"frequency_cm-1": 43, "symmetry": "A", "area_percent_of_strongest": null, "kinetic_energy_and_motion": "Rb 89%"}, {"frequency_cm-1": 53, "symmetry": "A", "area_percent_of_strongest": 7, "kinetic_energy_and_motion": "Rb 48%, O 42%"}, {"frequency_cm-1": 58, "symmetry": "B3", "area_percent_of_strongest": 18, "kinetic_energy_and_motion": "Rb 86%"}, {"frequency_cm-1": 63, "symmetry": "B2", "area_percent_of_strongest": 19, "kinetic_energy_and_motion": "Rb 98%"}, {"frequency_cm-1": 66, "symmetry": "B1", "area_percent_of_strongest": 4, "kinetic_energy_and_motion": "Rb 83%"}, {"frequency_cm-1": 69, "symmetry": "A", "area_percent_of_strongest": 3, "kinetic_energy_and_motion": "O 66%, Rb 24%"}, {"frequency_cm-1": 76, "symmetry": "B3", "area_percent_of_strongest": 5, "kinetic_energy_and_motion": "O 68%, Rb 23%"}, {"frequency_cm-1": 77, "symmetry": "B2", "area_percent_of_strongest": 23, "kinetic_energy_and_motion": "Rb 68%, O 25%"}, {"frequency_cm-1": 81, "symmetry": "B1", "area_percent_of_strongest": 2, "kinetic_energy_and_motion": "Rb 91%"}, {"frequency_cm-1": 84, "symmetry": "A", "area_percent_of_strongest": 8, "kinetic_energy_and_motion": "Rb 97%"}, {"frequency_cm-1": 86, "symmetry": "B3", "area_percent_of_strongest": "<1", "kinetic_energy_and_motion": "Rb 76%, O 22%"}, {"frequency_cm-1": 87, "symmetry": "B1", "area_percent_of_strongest": 4, "kinetic_energy_and_motion": "O 66%, Rb 19%, B 16%"}, {"frequency_cm-1": 101, "symmetry": "B3", "area_percent_of_strongest": "<1", "kinetic_energy_and_motion": "Rb 69%, O 23%"}, {"frequency_cm-1": 104, "symmetry": "A", "area_percent_of_strongest": 4, "kinetic_energy_and_motion": "O 57%, Rb 29%"}, {"frequency_cm-1": 108, "symmetry": "B2", "area_percent_of_strongest": "<1", "kinetic_energy_and_motion": "Rb 65%, O 26%"}, {"frequency_cm-1": 110, "symmetry": "B1", "area_percent_of_strongest": 1, "kinetic_energy_and_motion": "Rb 60%, O 32%"}, {"frequency_cm-1": 118, "symmetry": "B2", "area_percent_of_strongest": 1, "kinetic_energy_and_motion": "O 64%, Rb 21%, B 15%"}, {"frequency_cm-1": 139, "symmetry": "A", "area_percent_of_strongest": 19, "kinetic_energy_and_motion": "O 72%, B 17%"}, {"frequency_cm-1": 150, "symmetry": "B1", "area_percent_of_strongest": 68, "kinetic_energy_and_motion": "O 79%, B 18%"}, {"frequency_cm-1": 157, "symmetry": "B2", "area_percent_of_strongest": 22, "kinetic_energy_and_motion": "O 84%, B 15%"}, {"frequency_cm-1": 173, "symmetry": "A", "area_percent_of_strongest": 12, "kinetic_energy_and_motion": "O 84%"}, {"frequency_cm-1": 178, "symmetry": "B2", "area_percent_of_strongest": "<1", "kinetic_energy_and_motion": "O 87%"}, {"frequency_cm-1": 180, "symmetry": "B3", "area_percent_of_strongest": 11, "kinetic_energy_and_motion": "O 88%"}, {"frequency_cm-1": 187, "symmetry": "B3", "area_percent_of_strongest": 7, "kinetic_energy_and_motion": "O 91%"}, {"frequency_cm-1": 188, "symmetry": "B1", "area_percent_of_strongest": 8, "kinetic_energy_and_motion": "O 93%"}, {"frequency_cm-1": 213, "symmetry": "A", "area_percent_of_strongest": 100, "kinetic_energy_and_motion": "O 81%, B 19%"}, {"frequency_cm-1": 227, "symmetry": "B1", "area_percent_of_strongest": "<1", "kinetic_energy_and_motion": "O 90%"}, {"frequency_cm-1": 253, "symmetry": "B2", "area_percent_of_strongest": 10, "kinetic_energy_and_motion": "O 92%"}, {"frequency_cm-1": 263, "symmetry": "A", "area_percent_of_strongest": 2, "kinetic_energy_and_motion": "O 89%"}, {"frequency_cm-1": 280, "symmetry": "B3", "area_percent_of_strongest": 1, "kinetic_energy_and_motion": "O 82%, B 18%"}, {"frequency_cm-1": 294, "symmetry": "B1", "area_percent_of_strongest": "<1", "kinetic_energy_and_motion": "O 80%, B 20%"}, {"frequency_cm-1": 309, "symmetry": "B2", "area_percent_of_strongest": 2, "kinetic_energy_and_motion": "O 87%"}, {"frequency_cm-1": 319, "symmetry": "B2", "area_percent_of_strongest": 1, "kinetic_energy_and_motion": "O 82%, B 18%"}, {"frequency_cm-1": 324, "symmetry": "B3", "area_percent_of_strongest": "<1", "kinetic_energy_and_motion": "O 87%"}, {"frequency_cm-1": 330, "symmetry": "A", "area_percent_of_strongest": 3, "kinetic_energy_and_motion": "O 79%, B 21%"}, {"frequency_cm-1": 364, "symmetry": "B1", "area_percent_of_strongest": 4, "kinetic_energy_and_motion": "O 82%, B 18%"}, {"frequency_cm-1": 425, "symmetry": "A", "area_percent_of_strongest": 1, "kinetic_energy_and_motion": "O 90%"}, {"frequency_cm-1": 429, "symmetry": "B3", "area_percent_of_strongest": "<1", "kinetic_energy_and_motion": "O 94%"}, {"frequency_cm-1": 434, "symmetry": "B1", "area_percent_of_strongest": 3, "kinetic_energy_and_motion": "O 93%"}, {"frequency_cm-1": 453, "symmetry": "B2", "area_percent_of_strongest": "<1", "kinetic_energy_and_motion": "O 89%"}, {"frequency_cm-1": 463, "symmetry": "B3", "area_percent_of_strongest": 1, "kinetic_energy_and_motion": "O 86%"}, {"frequency_cm-1": 463, "symmetry": "B1", "area_percent_of_strongest": "<1", "kinetic_energy_and_motion": "O 83%, B 17%"}, {"frequency_cm-1": 470, "symmetry": "A", "area_percent_of_strongest": 53, "kinetic_energy_and_motion": "O 81%, B 19%"}, {"frequency_cm-1": 487, "symmetry": "B2", "area_percent_of_strongest": 1, "kinetic_energy_and_motion": "O 84%, B 16%"}, {"frequency_cm-1": 493, "symmetry": "B3", "area_percent_of_strongest": "<1", "kinetic_energy_and_motion": "O 85%"}, {"frequency_cm-1": 515, "symmetry": "B3", "area_percent_of_strongest": 2, "kinetic_energy_and_motion": "O 59%, B 41%"}, {"frequency_cm-1": 517, "symmetry": "A", "area_percent_of_strongest": 5, "kinetic_energy_and_motion": "O 72%, B 28%"}, {"frequency_cm-1": 532, "symmetry": "B2", "area_percent_of_strongest": "<1", "kinetic_energy_and_motion": "O 70%, B 30%"}, {"frequency_cm-1": 549, "symmetry": "B1", "area_percent_of_strongest": 3, "kinetic_energy_and_motion": "O 69%, B 31%"}, {"frequency_cm-1": 558, "symmetry": "A", "area_percent_of_strongest": 29, "kinetic_energy_and_motion": "O 73%, B 27%"}, {"frequency_cm-1": 559, "symmetry": "B3", "area_percent_of_strongest": 2, "kinetic_energy_and_motion": "O 67%, B 33%"}, {"frequency_cm-1": 590, "symmetry": "B2", "area_percent_of_strongest": "<1", "kinetic_energy_and_motion": "O 70%, B 30%"}, {"frequency_cm-1": 614, "symmetry": "B1", "area_percent_of_strongest": "<1", "kinetic_energy_and_motion": "O 65%, B 35%"}, {"frequency_cm-1": 652, "symmetry": "A", "area_percent_of_strongest": 9, "kinetic_energy_and_motion": "O 53%, B 47%"}, {"frequency_cm-1": 659, "symmetry": "B1", "area_percent_of_strongest": 3, "kinetic_energy_and_motion": "O 73%, B 27%"}, {"frequency_cm-1": 661, "symmetry": "B2", "area_percent_of_strongest": 1, "kinetic_energy_and_motion": "B 65%, O 35%"}, {"frequency_cm-1": 681, "symmetry": "B3", "area_percent_of_strongest": "<1", "kinetic_energy_and_motion": "B 62%, O 38%"}, {"frequency_cm-1": 683, "symmetry": "B1", "area_percent_of_strongest": "<1", "kinetic_energy_and_motion": "B 77%, O 23%"}, {"frequency_cm-1": 685, "symmetry": "B3", "area_percent_of_strongest": "<1", "kinetic_energy_and_motion": "B 77%, O 23%"}, {"frequency_cm-1": 686, "symmetry": "B2", "area_percent_of_strongest": "<1", "kinetic_energy_and_motion": "B 53%, O 47%"}, {"frequency_cm-1": 712, "symmetry": "A", "area_percent_of_strongest": 22, "kinetic_energy_and_motion": "B 58%, O 42%"}, {"frequency_cm-1": 732, "symmetry": "A", "area_percent_of_strongest": 3, "kinetic_energy_and_motion": "B 54%, O 46%"}, {"frequency_cm-1": 745, "symmetry": "B3", "area_percent_of_strongest": "<1", "kinetic_energy_and_motion": "O 85%"}, {"frequency_cm-1": 748, "symmetry": "B1", "area_percent_of_strongest": 18, "kinetic_energy_and_motion": "B 55%, O 45%"}, {"frequency_cm-1": 754, "symmetry": "B2", "area_percent_of_strongest": 2, "kinetic_energy_and_motion": "O 62%, B 38%"}, {"frequency_cm-1": 755, "symmetry": "B1", "area_percent_of_strongest": 2, "kinetic_energy_and_motion": "O 84%, B 16%"}, {"frequency_cm-1": 759, "symmetry": "B3", "area_percent_of_strongest": 3, "kinetic_energy_and_motion": "O 59%, B 41%"}, {"frequency_cm-1": 769, "symmetry": "A", "area_percent_of_strongest": 76, "kinetic_energy_and_motion": "O 85%, B 15%"}, {"frequency_cm-1": 770, "symmetry": "B2", "area_percent_of_strongest": "<1", "kinetic_energy_and_motion": "O 73%, B 27%"}, {"frequency_cm-1": 807, "symmetry": "B3", "area_percent_of_strongest": 4, "kinetic_energy_and_motion": "O 78%, B 22%"}, {"frequency_cm-1": 827, "symmetry": "B2", "area_percent_of_strongest": "<1", "kinetic_energy_and_motion": "O 63%, B 37%"}, {"frequency_cm-1": 833, "symmetry": "B1", "area_percent_of_strongest": 3, "kinetic_energy_and_motion": "O 66%, B 34%"}, {"frequency_cm-1": 875, "symmetry": "A", "area_percent_of_strongest": 21, "kinetic_energy_and_motion": "B 69%, O 31%; stretches B–O"}, {"frequency_cm-1": 887, "symmetry": "B3", "area_percent_of_strongest": 1, "kinetic_energy_and_motion": "B 60%, O 40%; stretches B–O"}, {"frequency_cm-1": 896, "symmetry": "B2", "area_percent_of_strongest": "<1", "kinetic_energy_and_motion": "B 69%, O 31%; stretches B–O"}, {"frequency_cm-1": 931, "symmetry": "A", "area_percent_of_strongest": 5, "kinetic_energy_and_motion": "B 56%, O 44%; stretches B–O"}, {"frequency_cm-1": 942, "symmetry": "B1", "area_percent_of_strongest": "<1", "kinetic_energy_and_motion": "B 65%, O 35%; stretches B–O"}, {"frequency_cm-1": 964, "symmetry": "B1", "area_percent_of_strongest": "<1", "kinetic_energy_and_motion": "B 61%, O 39%; stretches B–O"}, {"frequency_cm-1": 964, "symmetry": "A", "area_percent_of_strongest": 6, "kinetic_energy_and_motion": "B 52%, O 48%; stretches B–O"}, {"frequency_cm-1": 965, "symmetry": "B3", "area_percent_of_strongest": "<1", "kinetic_energy_and_motion": "B 50%, O 50%; stretches B–O"}, {"frequency_cm-1": 968, "symmetry": "A", "area_percent_of_strongest": 51, "kinetic_energy_and_motion": "O 66%, B 34%; stretches B–O"}, {"frequency_cm-1": 969, "symmetry": "B2", "area_percent_of_strongest": "<1", "kinetic_energy_and_motion": "B 50%, O 50%; stretches B–O"}, {"frequency_cm-1": 1025, "symmetry": "B1", "area_percent_of_strongest": 2, "kinetic_energy_and_motion": "O 51%, B 49%; stretches B–O"}, {"frequency_cm-1": 1029, "symmetry": "B2", "area_percent_of_strongest": "<1", "kinetic_energy_and_motion": "O 64%, B 36%; stretches B–O"}, {"frequency_cm-1": 1072, "symmetry": "B3", "area_percent_of_strongest": 1, "kinetic_energy_and_motion": "O 72%, B 28%; stretches B–O"}, {"frequency_cm-1": 1094, "symmetry": "A", "area_percent_of_strongest": 2, "kinetic_energy_and_motion": "O 79%, B 21%; stretches B–O"}, {"frequency_cm-1": 1100, "symmetry": "B1", "area_percent_of_strongest": "<1", "kinetic_energy_and_motion": "O 77%, B 23%; stretches B–O"}, {"frequency_cm-1": 1101, "symmetry": "B2", "area_percent_of_strongest": "<1", "kinetic_energy_and_motion": "O 59%, B 41%; stretches B–O"}, {"frequency_cm-1": 1107, "symmetry": "B3", "area_percent_of_strongest": 2, "kinetic_energy_and_motion": "B 71%, O 29%; stretches B–O"}, {"frequency_cm-1": 1261, "symmetry": "A", "area_percent_of_strongest": 3, "kinetic_energy_and_motion": "B 63%, O 37%; stretches B–O"}, {"frequency_cm-1": 1276, "symmetry": "B3", "area_percent_of_strongest": "<1", "kinetic_energy_and_motion": "B 67%, O 33%; stretches B–O"}, {"frequency_cm-1": 1280, "symmetry": "B1", "area_percent_of_strongest": "<1", "kinetic_energy_and_motion": "B 65%, O 35%; stretches B–O"}, {"frequency_cm-1": 1296, "symmetry": "B2", "area_percent_of_strongest": "<1", "kinetic_energy_and_motion": "B 66%, O 34%; stretches B–O"}, {"frequency_cm-1": 1325, "symmetry": "B1", "area_percent_of_strongest": "<1", "kinetic_energy_and_motion": "B 74%, O 26%; stretches B–O"}, {"frequency_cm-1": 1330, "symmetry": "B2", "area_percent_of_strongest": "<1", "kinetic_energy_and_motion": "B 73%, O 27%; stretches B–O"}, {"frequency_cm-1": 1339, "symmetry": "A", "area_percent_of_strongest": "<1", "kinetic_energy_and_motion": "B 75%, O 25%; stretches B–O"}, {"frequency_cm-1": 1359, "symmetry": "B2", "area_percent_of_strongest": "<1", "kinetic_energy_and_motion": "B 78%, O 22%; stretches B–O"}, {"frequency_cm-1": 1372, "symmetry": "B3", "area_percent_of_strongest": "<1", "kinetic_energy_and_motion": "B 71%, O 29%; stretches B–O"}, {"frequency_cm-1": 1379, "symmetry": "A", "area_percent_of_strongest": 8, "kinetic_energy_and_motion": "B 78%, O 22%; stretches B–O"}, {"frequency_cm-1": 1393, "symmetry": "B1", "area_percent_of_strongest": "<1", "kinetic_energy_and_motion": "B 77%, O 23%; stretches B–O"}, {"frequency_cm-1": 1397, "symmetry": "B3", "area_percent_of_strongest": 3, "kinetic_energy_and_motion": "B 71%, O 29%; stretches B–O"}, {"frequency_cm-1": 1402, "symmetry": "A", "area_percent_of_strongest": 8, "kinetic_energy_and_motion": "B 73%, O 27%; stretches B–O"}, {"frequency_cm-1": 1454, "symmetry": "B1", "area_percent_of_strongest": "<1", "kinetic_energy_and_motion": "B 69%, O 31%; stretches B–O"}, {"frequency_cm-1": 1483, "symmetry": "B2", "area_percent_of_strongest": "<1", "kinetic_energy_and_motion": "B 67%, O 33%; stretches B–O"}, {"frequency_cm-1": 1497, "symmetry": "B3", "area_percent_of_strongest": "<1", "kinetic_energy_and_motion": "B 69%, O 31%; stretches B–O"}], "optical_modes_by_where_symmetry_allows_them": {"Raman": "27A", "Raman and infrared": "26B1 + 26B2 + 26B3"}, "mean_electronic_permittivity": 2.34}, "ground_state": {"method": "r²SCAN", "program": "dft", "energy_above_hull_meV_per_atom": 1, "magnetic_order": "none"}, "notes_on_the_results": {"notes": ["Its lines under 50 cm⁻¹ aren't counted among the strongest, in the shares or in the efficiencies. They lie close to the laser's own line, and their areas go nearly as the inverse square of an unsure frequency. As calculated, and in percent of the strongest line above 50 cm⁻¹, the area is 19 at 43 cm⁻¹.", "The line at 769 cm⁻¹ is 76% as strong as the strongest, so the calculation's error could make them change places.", "In the vibration at 213 cm⁻¹, with the largest move of an atom taken as 0.1 Å, the first-order changes of length include 0.00 to +0.02 Å for B–O (1.36 to 1.48 Å long, and changing most at 1.47) and −0.05 to +0.10 Å for Rb–O (2.85 to 3.25 Å long, and changing most at 3.24).", "For the three strongest lines above 50 cm⁻¹, the sites with at least 15% of the kinetic energy are: O5 (25%) and O3 (17%) in the A line at 213 cm⁻¹; O3 (30%), O2 (25%) and O4 (25%) in the A line at 769 cm⁻¹; O3 (63%) in the B1 line at 150 cm⁻¹. An element's sites are numbered in the structure's order."]}, "run_times": {"this_property": ["r²SCAN DFPT Γ-point phonons, permittivity and Born charges with their ground state (36 atoms, 24 k-points, further k-points of its own for the field's response): 1.7 min on 16 vCPUs (Intel Xeon).", "r²SCAN DFPT Raman tensors and χ⁽²⁾ with their ground state (36 atoms, 12 k-points, 36-point k-mesh for the density and further k-points of its own for the field's response): 53 s on 16 vCPUs (Intel Xeon).", "Together these used 42 vCPU-minutes."]}}